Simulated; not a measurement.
{"formula": "Ca3IrAg2", "space_group": "Cmmm", "property": "Bader charges", "method": {"name": "r²SCAN, with Bader's analysis of the density", "program": "our DFT code", "known_error": "In our tests on over 100 crystals, our DFT code's and VASP's mean charges of an element differed by 0.01 e in the median, and by about 0.3 e at most, in perchlorates, where our DFT code's match a calculation with all the electrons."}, "notes": ["Sites are numbered by element in the order of the structure's list, and are given only where an element's atoms differ by 0.05 e or more.", "A Bader charge is not an oxidation state: in a salt it's usually smaller, and in an alloy it also counts how the atoms share the space.", "Our own script averages the atoms' charges, and gives any maximum of the density on a bond between two like atoms of a non-metal or metalloid to those atoms.", "Electrons between the atoms, as in an electride, count as an atom's unless the density has a maximum there.", "The values leave out spin–orbit coupling."], "values": {"mean_charges_e": {"Ca": 1.32, "Ir": -1.93, "Ag": -1.01}, "charges_of_unlike_sites_e": {"Ag1": -0.94, "Ag2": -1.09, "Ag3": -1.0}, "mean_basin_volumes_Å3": {"Ca": 13.9, "Ir": 33.6, "Ag": 31.1}}, "structure": {"cell": {"a": 5.013, "b": 15.035, "c": 7.301}, "sites": [["Ca", "4k", 0, 0, 0.2329], ["Ca", "8n", 0, 0.3263, 0.2251], ["Ir", "4i", 0, 0.1609, 0], ["Ag", "2b", 0.5, 0, 0], ["Ag", "2c", 0.5, 0, 0.5], ["Ag", "4j", 0, 0.1635, 0.5]], "relaxed_in": "r²SCAN", "starting_structure": "a calculated one from the Alexandria database"}, "ground_state": {"method": "r²SCAN", "program": "our DFT code", "energy_above_hull_meV_per_atom": 69, "magnetic_order": "none"}, "run_times": {"this_property": ["Our DFT code, r²SCAN single point with Bader charges (12 atoms, 320 k-points): 25 s on 16 vCPUs (Intel Xeon)."]}}